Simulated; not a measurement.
{"formula": "BaCuSeF", "space_group": "P4/nmm", "property": "large polarons", "method": {"name": "r²SCAN, by Fröhlich's model and Feynman's solution of it, from the band masses, the Born charges and the vibrations at Γ", "program": "dft", "known_error": "In our tests on six simple semiconductors and halides, the electrons' coupling lay within 20% of the value that follows from measurements in five (listed by Devreese, arXiv:cond-mat/0004497) and was half of it in CuCl (whose measured phonon we took from memory), and holes, edges of d or f bands and compounds of Pb, Bi or Po weren't tested."}, "notes": ["Spin–orbit coupling is left out. Where the edge is made of the p, d or f levels of Se, it can change a mass severalfold, and the other values change with the mass.", "Masses are in electron masses, at the polar phonons' energy from each band edge, and α is the Fröhlich coupling. The model leaves out short-range forces, which can trap a carrier whatever its α.", "The remaining notes are on the crystal's structure and ground state.", "r²SCAN puts Cu's and Ag's filled d levels too high, so such a compound's gap is typically 0.6 to 1.1 eV too narrow, and can close."], "caution": "Some of these results are doubtful; see the notes after them.", "structure": {"origin_choice": 2, "cell": {"a": 4.221, "c": 9.174}, "sites": [["Ba", "2c", 0.25, 0.25, 0.3289], ["Cu", "2a", 0.75, 0.25, 0], ["Se", "2c", 0.25, 0.25, 0.8484], ["F", "2b", 0.75, 0.25, 0.5]], "relaxed_in": "r²SCAN", "starting_structure": "a calculated one from the Materials Project"}, "values": {"electron_frohlich_coupling": 1.73, "electron_polaron_binding_meV": 49, "electron_polaron_mass_m_e": 0.61, "hole_frohlich_coupling": null, "hole_polaron_binding_meV": null, "hole_polaron_mass_m_e": null, "mean_longitudinal_polar_phonon_meV": 27}, "ground_state": {"method": "r²SCAN", "program": "dft", "energy_above_hull_meV_per_atom": 0, "magnetic_order": "none"}, "notes_on_the_results": {"notes": ["ε∞ is 5.45 and ε₀ is 13.0, and 1/ε∞ − 1/ε₀, as a mean over directions, is 0.108. The longitudinal polar modes that screen most lie between 18 and 42 meV.", "Electrons, at Γ: the conductivity mass is 0.43, and α uses ⟨√m⟩² = 0.47. Summed over the polar modes, α is 1.73, and with a mean phonon of 28 meV the length √(ħ/2mω) is 17.1 Å. The polaron is bound by 49.1 meV, and its mass is 0.61. By direction and band, the masses run from about 0.32 to 1.3 or more, so one mass stands for them only roughly.", "Holes, at Γ: the conductivity mass is 1.5, and α uses ⟨√m⟩² = 1.6, over 2 bands. Summed over the polar modes, α is 3.29, and with a mean phonon of 28 meV the length √(ħ/2mω) is 9.3 Å. The polaron is bound by 97.2 meV, and its mass is 9.3. With the band's anisotropy, the coupling is taken to add to the polaron's mass as α = 5.81 would in a round band. The bands' mixing, which is left out, would make the polaron heavier. By direction and band, the masses run from about 0.33 to 130 or more, so one mass stands for them only roughly. The polaron's mass is unsure, since at so strong a coupling it rises steeply with any error in α, and the carrier may trap itself. None of these numbers for the holes counts as a value, since in some directions their band turns back short of the energy at which its mass is fitted, which can make the conductivity mass several times too light.", "The lowest vibration at Γ, at 16 cm⁻¹, is too near zero to tell whether the crystal would distort."]}, "run_times": {"this_property": ["r²SCAN DFPT Γ-point phonons, permittivity and Born charges with their ground state (8 atoms, 100 k-points, 400-point k-mesh for the field's response in a reduced basis): 1.8 min on 16 vCPUs (AMD EPYC).", "r²SCAN single point with band energies (8 atoms, 64 k-points, bands at 49 k-points): 10 s on 4 vCPUs (Intel Xeon).", "Together these used 29 vCPU-minutes."]}}